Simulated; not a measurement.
{"formula": "Pt2Sn5", "space_group": "R-3m", "property": "electric field gradients and quadrupole couplings", "method": {"name": "r²SCAN", "program": "dft", "known_error": "These runs use's own PAW data, which differ from the ground state's."}, "notes": ["The gradients are for atoms at rest. Vzz is the tensor's principal value of largest size. A site's number counts its element's sites in the structure's order.", "Spin–orbit coupling is left out, which can move the gradients at and beside Pt and Sn. In our tests it moved some heavy elements' by next to nothing, and Bi's in Bi₂Se₃ by over half.", "We haven't compared a gradient at Pt with measurement, so the known error doesn't cover it.", "The remaining notes are on the crystal's structure and ground state.", "r²SCAN puts grey tin, the reference for Sn, about 0.1 eV per atom too far below white tin, the metal (against the real difference in Mehl et al., arXiv:2010.07168). So a metal's formation energy can be about 0.1 eV too high for each Sn atom, as our fit to measured intermetallics also finds, with a wide scatter. That changes its energy above the hull only where elemental Sn is a competing phase."], "caution": "Some of these results are doubtful; see the notes after them.", "values": {"sites": {"Pt": {"Vzz_1e21_V_per_m2": 7.78, "asymmetry": 0.0, "Vzz_axis": "along c (towards a neighbouring Sn)"}, "Sn1": {"Vzz_1e21_V_per_m2": -10.2, "asymmetry": 0.0}, "Sn2": {"Vzz_1e21_V_per_m2": 2.54, "asymmetry": 0.0}, "Sn3": {"Vzz_1e21_V_per_m2": null}}}, "structure": {"cell": {"a": 4.574, "c": 27.54}, "sites": [["Pt", "6c", 0, 0, 0.1021], ["Sn", "3a", 0, 0, 0], ["Sn", "6c", 0, 0, 0.202], ["Sn", "6c", 0, 0, 0.3936]], "relaxed_in": "r²SCAN", "starting_structure": "a calculated one from the Alexandria database"}, "ground_state": {"method": "r²SCAN", "program": "dft", "energy_above_hull_meV_per_atom": 67, "magnetic_order": "none"}, "notes_on_the_results": {"notes": ["In 10²¹ V/m², Vzz comes out as −0.15 (asymmetry 0.00) at Sn3. That isn't given as a value, since it changes much with the k-points.", "By Löwdin's projections in the DFT code, Pt's d orbitals hold 9.06 electrons, and dxy + dx²−y² − (dxz + dyz)/2 − dz² is 0.00, with z along the axis of Vzz. These counts move charge from anions to cations, so they compare only between sites with like neighbours, and to about 0.03 electron. A positive imbalance makes Vzz more positive, but uneven p orbitals, which aren't counted, often outweigh it.", "The gradient at Pt is what is left of large parts that cancel.", "At Sn1 and Sn2, a coarser mesh of k-points may change the gradient by up to a quarter, or by 0.04 × 10²¹ V/m² where it is small."]}, "run_times": {"this_property": ["r²SCAN single point with electric field gradients (7 atoms, 2,700 k-points): 2.0 min on 4 vCPUs (Intel Xeon).", "r²SCAN single point with electric field gradients on a coarser k-mesh as a check (7 atoms, 1,372 k-points): 31 s on 4 vCPUs (Intel Xeon).", "r²SCAN single point (7 atoms, 578 k-points): 17 s on 4 vCPUs (AMD EPYC).", "Together these used 11 vCPU-minutes."]}}